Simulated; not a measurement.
{"material": "P2₁/m MoTe₂(001) on P4/nmm HfSiS(001)", "family": "joints between two conductors", "design": {"substrate": "HfSiS", "film": "MoTe2 P2_1/m", "fit": 1}, "method": "One abrupt interface between two stoichiometric slabs in vacuum, at 0 K, with the film strained to the substrate. Indices are on the axes of each space group's standard setting. Each crystal was relaxed beforehand in r²SCAN+rVV10 in VASP. The learned potential PET-MAD ranked its faces and endings, and with D3 chose the arrangement, and but for magnetic metals and some other magnets set the film's thinning and inner displacements and each slab's far face, which DFT holds as they are. r²SCAN+rVV10 in our DFT code (PAW, 480 eV, dipole correction) relaxed up to 6 Å on each side of the interface, and the same atoms of each slab alone, for up to three pairs of endings. The values are those of the pair with the highest work of separation less the cost of its two cuts, which is the potential's less what the bare slabs gain in DFT.", "check_against_measurements": {"summary": "The works were compared with published values for 30 pairs. The 6 pairs of solid elements, whose values rest on estimated surface energies, were 0.27 J/m² off (root mean square), but the 24 of a metal on a carbide, nitride or boride, mostly measured as liquid drops and then raised by 28% (the median by which the solid metals' calculated surface energies exceed their liquids' measured surface tensions), were 1.3 J/m² too high on average, and their differences hardly beat predicting none (1.15 against 1.26 J/m²). The work functions of 41 faces, nearly all of elements, were 0.31 eV off, and 0.11 eV too low on average. Works between other compounds, and the distance, are unchecked. About a fifth of the library was added after this comparison: most of its magnets, ordered alloys and semimetals, every crystal of over 24 atoms, and those with Pr, Nd or a noble gas.", "properties": {"work of separation": {"bar": "missed, with an error in a change of 1.18 J/m², against a bar of 0.45 and 1.44 for predicting no change", "least_change_taken_as_resolved": "1.45 J/m²"}, "contact potential": {"bar": "missed, with an error in a change of 0.41 eV, against a bar of 0.30 and 0.82 for predicting no change", "least_change_taken_as_resolved": "0.45 eV"}}}, "warnings": ["Nothing tests how far the two crystals would react in time, or whether this interface could be grown. Other faces, endings or oxygen contents can give very different values."], "caution": "Some of these results are doubtful; see the notes after them.", "substrate": {"formula": "HfSiS", "space_group": "P4/nmm", "lattice_lengths_A": [3.515, 3.515, 7.999], "face": "(001)", "cells_in_the_ending": 1, "outer_planes_before_relaxing": "S, Hf at 0.9 Å", "on_the_relaxed_bare_face": "each element's outermost atom lies at a depth of 0.0 Å for S, 1.0 Å for Hf and 3.1 Å for Si", "bare_work_function_eV": 4.74}, "film": {"formula": "MoTe2", "space_group": "P2_1/m", "lattice_lengths_A": [6.331, 3.497, 14.167], "face": "(001)", "cells_in_the_ending": 1, "outer_planes_before_relaxing": "Te, Te at 0.6 Å, Mo₂ at 2.1 Å", "on_the_relaxed_bare_face": "each element's outermost atom lies at a depth of 0.0 Å for Te and 2.0 Å for Mo", "note": "The lattice lengths are the unstrained crystal's, and the bare levels the strained film's.", "bare_work_function_eV": 4.55}, "fit": "7 cells of MoTe₂(001) on 12 of HfSiS(001), with [110] along [100], in 148.2 Å² and 228 atoms; the film is strained by +0.2% and −4.5% in the plane and +3.4% along its normal", "values": {"work_of_separation_J_per_m2": 0.3, "shortest_distance_across_A": 3.45, "contact_potential_eV": -0.18}, "standard_errors": {}, "definitions": {"work_of_separation_J_per_m2": "The energy to part the interface into two relaxed slabs, with the film still strained.", "shortest_distance_across_A": "The shortest distance between an atom of the substrate and one of the film.", "contact_potential_eV": "The film's work function less the substrate's, on the bare faces that join."}, "search": ["the learned potential PET-MAD, with D3's dispersion, relaxed 32 placings of 2 pairs of endings, and has a work of separation of 0.33 J/m² for this one", "HfSiS ends, before relaxing and in one cell of its face, in S, Hf at 0.9 Å", "MoTe₂ ends, before relaxing and in one cell of its face, in Te, Te at 0.6 Å, Mo₂ at 2.1 Å"], "other_endings": ["in the same DFT with MoTe₂ ending in another arrangement of the same planes, which ranks 0.00 J/m² behind: contact potential −0.18 eV and work of separation 0.30 J/m², with a bare work function of 4.55 eV for MoTe₂ and Te–S nearest across (its joined cell's furthest atom, of Te, moved 0.27 Å)", "another pair of endings ties with the first, in this ranking or in the potential's alone, so its values could have come first"], "bonding": "shortest distance across 3.45 Å (Te–S, the film's atom first); contacts within 1.17 times their covalent radii and 0.7 Å of both atoms' shortest: none", "structure": {"cell_A": [[-7.03, 0.0, 0.0], [-3.515, -21.089, 0.0], [0.0, 0.0, 43.2]], "symbols": "S Hf Si Si Hf S S Hf Si Si Hf S S Hf Si Si Hf S S Hf Si Si Hf S S Hf Si Si Hf S S Hf Si Si Hf S S Hf Si Si Hf S S Hf Si Si Hf S S Hf Si Si Hf S S Hf Si Si Hf S S Hf Si Si Hf S S Hf Si Si Hf S S Hf Si Si Hf S S Hf Si Si Hf S S Hf Si Si Hf S S Hf Si Si Hf S S Hf Si Si Hf S S Hf Si Si Hf S S Hf Si Si Hf S S Hf Si Si Hf S S Hf Si Si Hf S S Hf Si Si Hf S S Hf Si Si Hf S S Hf Si Si Hf S Te Te Mo Mo Te Te Te Te Mo Mo Te Te Te Te Mo Mo Te Te Te Te Mo Mo Te Te Te Te Mo Mo Te Te Te Te Mo Mo Te Te Te Te Mo Mo Te Te Te Te Mo Mo Te Te Te Te Mo Mo Te Te Te Te Mo Mo Te Te Te Te Mo Mo Te Te Te Te Mo Mo Te Te Te Te Mo Mo Te Te Te Te Mo Mo Te Te", "substrate_atoms": 144, "positions_from_the_learned_potential_A": [[-5.27, -17.57, 7.26], [-7.03, -15.82, 8.23], [-7.03, -17.57, 10.34], [-5.27, -15.82, 10.34], [-5.27, -17.57, 12.47], [-7.03, -15.82, 13.36], [-5.27, -17.57, 15.29], [-7.03, -15.82, 16.18], [-7.03, -17.57, 18.3], [-5.27, -15.82, 18.31], [-5.27, -17.58, 20.42], [-7.02, -15.82, 21.38], [-5.27, -14.06, 7.26], [-7.03, -12.3, 8.23], [-7.03, -14.06, 10.34], [-5.27, -12.3, 10.34], [-5.27, -14.06, 12.47], [-7.03, -12.3, 13.36], [-5.27, -14.06, 15.29], [-7.03, -12.3, 16.18], [-7.03, -14.06, 18.3], [-5.28, -12.3, 18.3], [-5.27, -14.06, 20.43], [-7.03, -12.31, 21.41], [-5.27, -10.54, 7.26], [-7.03, -8.79, 8.23], [-7.03, -10.54, 10.34], [-5.27, -8.79, 10.34], [-5.27, -10.54, 12.47], [-7.03, -8.79, 13.36], [-5.27, -10.54, 15.29], [-7.03, -8.79, 16.18], [-7.03, -10.54, 18.3], [-5.27, -8.79, 18.31], [-5.27, -10.55, 20.42], [-7.02, -8.78, 21.41], [-5.27, -7.03, 7.26], [-7.03, -5.27, 8.23], [-7.03, -7.03, 10.34], [-5.27, -5.27, 10.34], [-5.27, -7.03, 12.47], [-7.03, -5.27, 13.36], [-5.27, -7.03, 15.29], [-7.03, -5.27, 16.18], [-7.03, -7.03, 18.31], [-5.27, -5.27, 18.31], [-5.27, -7.03, 20.42], [-7.05, -5.26, 21.39], [-5.27, -3.51, 7.26], [-7.03, -1.76, 8.23], [-7.03, -3.51, 10.34], [-5.27, -1.76, 10.34], [-5.27, -3.51, 12.47], [-7.03, -1.76, 13.36], [-5.27, -3.51, 15.29], [-7.03, -1.76, 16.18], [-7.03, -3.51, 18.3], [-5.27, -1.75, 18.31], [-5.27, -3.51, 20.42], [-7.02, -1.74, 21.36], [-8.79, -17.57, 7.26], [-3.51, -15.82, 8.23], [-3.52, -17.57, 10.34], [-8.79, -15.82, 10.34], [-8.79, -17.57, 12.47], [-3.51, -15.82, 13.36], [-8.79, -17.57, 15.29], [-3.51, -15.82, 16.18], [-3.52, -17.57, 18.3], [-8.79, -15.82, 18.3], [-8.79, -17.57, 20.42], [-3.51, -15.82, 21.41], [-8.79, -14.06, 7.26], [-3.51, -12.3, 8.23], [-3.52, -14.06, 10.34], [-8.79, -12.3, 10.34], [-8.79, -14.06, 12.47], [-3.51, -12.3, 13.36], [-8.79, -14.06, 15.29], [-3.51, -12.3, 16.18], [-3.52, -14.06, 18.3], [-8.79, -12.3, 18.3], [-8.79, -14.06, 20.43], [-3.53, -12.32, 21.37], [-1.76, -10.54, 7.26], [-3.51, -8.79, 8.23], [-3.52, -10.54, 10.34], [-1.76, -8.79, 10.34], [-1.76, -10.54, 12.47], [-3.51, -8.79, 13.36], [-1.76, -10.54, 15.29], [-3.51, -8.79, 16.18], [-3.52, -10.55, 18.3], [-1.76, -8.79, 18.31], [-8.78, -10.55, 20.42], [-3.5, -8.8, 21.37], [-1.76, -7.03, 7.26], [-3.51, -5.27, 8.23], [-3.52, -7.03, 10.34], [-1.76, -5.27, 10.34], [-1.76, -7.03, 12.47], [-3.51, -5.27, 13.36], [-1.76, -7.03, 15.29], [-3.51, -5.27, 16.18], [-3.52, -7.03, 18.31], [-1.76, -5.27, 18.31], [-1.75, -7.03, 20.42], [-3.52, -5.28, 21.42], [-1.76, -3.51, 7.26], [-3.51, -1.76, 8.23], [-3.52, -3.51, 10.34], [-1.76, -1.76, 10.34], [-1.76, -3.51, 12.47], [-3.51, -1.76, 13.36], [-1.76, -3.51, 15.29], [-3.51, -1.76, 16.18], [-3.52, -3.51, 18.3], [-1.76, -1.75, 18.3], [-1.76, -3.51, 20.42], [-3.51, -1.76, 21.41], [-5.27, -21.09, 7.26], [-7.03, -19.33, 8.23], [-7.03, -21.09, 10.34], [-5.27, -19.33, 10.34], [-1.76, 0.0, 12.47], [-7.03, -19.33, 13.36], [-1.76, 0.0, 15.29], [-7.03, -19.33, 16.18], [-7.03, -21.09, 18.3], [-5.27, -19.33, 18.3], [-5.27, -21.08, 20.43], [-7.03, -19.33, 21.38], [-8.79, -21.09, 7.26], [-3.51, -19.33, 8.23], [-3.52, -21.09, 10.34], [-8.79, -19.33, 10.34], [-5.27, 0.0, 12.47], [-3.51, -19.33, 13.36], [-5.27, 0.0, 15.29], [-3.51, -19.33, 16.18], [-3.52, -21.09, 18.3], [-8.79, -19.33, 18.3], [-8.78, -21.08, 20.43], [-3.51, -19.32, 21.4], [-6.5, -9.8, 35.94], [-4.48, -6.78, 35.39], [-7.87, -8.59, 33.97], [-5.12, -9.0, 33.77], [-8.51, -10.82, 32.37], [-6.49, -7.8, 31.79], [-2.8, -9.61, 28.86], [-6.33, -9.61, 28.28], [-8.47, -10.78, 26.86], [-5.7, -7.36, 26.73], [-7.84, -8.54, 25.29], [-4.35, -8.54, 24.74], [-5.0, -12.81, 35.94], [-2.98, -9.8, 35.39], [-6.36, -11.61, 33.97], [-3.62, -12.02, 33.77], [-7.0, -13.83, 32.37], [-4.99, -10.81, 31.79], [-8.33, -12.65, 28.77], [-4.83, -12.64, 28.18], [-6.96, -13.79, 26.74], [-4.18, -10.38, 26.68], [-6.32, -11.53, 25.22], [-2.79, -11.49, 24.66], [-3.49, -15.82, 35.94], [-8.5, -12.81, 35.39], [-4.86, -14.62, 33.97], [-9.14, -15.03, 33.77], [-5.49, -16.84, 32.37], [-3.48, -13.82, 31.79], [-6.82, -15.64, 28.68], [-3.32, -15.63, 28.1], [-5.45, -16.81, 26.68], [-2.68, -13.38, 26.56], [-4.83, -14.55, 25.1], [-8.36, -14.55, 24.55], [-9.02, -18.84, 35.94], [-7.0, -15.82, 35.39], [-3.35, -17.63, 33.97], [-7.63, -18.04, 33.77], [-3.99, -19.85, 32.37], [-9.0, -16.83, 31.79], [-5.31, -18.62, 28.66], [-8.84, -18.62, 28.08], [-3.94, -19.83, 26.68], [-8.2, -16.4, 26.49], [-3.32, -17.61, 25.07], [-6.84, -17.61, 24.52], [-3.99, -0.76, 35.94], [-5.49, -18.83, 35.39], [-8.87, -20.64, 33.97], [-6.13, -21.05, 33.77], [-6.0, -1.78, 32.37], [-7.5, -19.85, 31.79], [-0.29, -0.49, 28.72], [-3.82, -0.52, 28.15], [-5.96, -1.75, 26.78], [-6.69, -19.43, 26.49], [-8.84, -20.67, 25.08], [-5.33, -20.69, 24.53], [-2.49, -3.77, 35.94], [-0.47, -0.76, 35.39], [-3.85, -2.57, 33.97], [-1.11, -2.98, 33.77], [-4.49, -4.79, 32.37], [-2.47, -1.77, 31.79], [-5.8, -3.5, 28.83], [-2.31, -3.53, 28.24], [-4.44, -4.77, 26.88], [-1.68, -1.34, 26.58], [-3.82, -2.6, 25.2], [-7.36, -2.64, 24.66], [-8.01, -6.79, 35.94], [-5.99, -3.77, 35.39], [-2.35, -5.58, 33.97], [-6.63, -5.99, 33.77], [-2.98, -7.8, 32.37], [-0.97, -4.78, 31.79], [-4.3, -6.55, 28.89], [-7.84, -6.57, 28.3], [-2.95, -7.77, 26.91], [-7.19, -4.37, 26.69], [-2.3, -5.58, 25.27], [-5.81, -5.58, 24.72]], "relaxed_positions_A": [[-5.27, -17.57, 7.26], [-7.03, -15.82, 8.23], [-7.03, -17.57, 10.34], [-5.27, -15.82, 10.34], [-5.27, -17.57, 12.47], [-7.03, -15.82, 13.36], [-5.27, -17.57, 15.29], [-7.03, -15.82, 16.18], [-7.03, -17.57, 18.33], [-5.27, -15.82, 18.33], [-5.27, -17.58, 20.46], [-7.02, -15.82, 21.43], [-5.27, -14.06, 7.26], [-7.03, -12.3, 8.23], [-7.03, -14.06, 10.34], [-5.27, -12.3, 10.34], [-5.27, -14.06, 12.47], [-7.03, -12.3, 13.36], [-5.27, -14.06, 15.29], [-7.03, -12.3, 16.18], [-7.03, -14.06, 18.33], [-5.27, -12.31, 18.33], [-5.28, -14.07, 20.47], [-7.04, -12.31, 21.46], [-5.27, -10.54, 7.26], [-7.03, -8.79, 8.23], [-7.03, -10.54, 10.34], [-5.27, -8.79, 10.34], [-5.27, -10.54, 12.47], [-7.03, -8.79, 13.36], [-5.27, -10.54, 15.29], [-7.03, -8.79, 16.18], [-7.03, -10.55, 18.33], [-5.27, -8.79, 18.34], [-5.27, -10.55, 20.46], [-7.02, -8.78, 21.47], [-5.27, -7.03, 7.26], [-7.03, -5.27, 8.23], [-7.03, -7.03, 10.34], [-5.27, -5.27, 10.34], [-5.27, -7.03, 12.47], [-7.03, -5.27, 13.36], [-5.27, -7.03, 15.29], [-7.03, -5.27, 16.18], [-7.03, -7.03, 18.34], [-5.27, -5.27, 18.34], [-5.27, -7.03, 20.46], [-7.05, -5.25, 21.44], [-5.27, -3.51, 7.26], [-7.03, -1.76, 8.23], [-7.03, -3.51, 10.34], [-5.27, -1.76, 10.34], [-5.27, -3.51, 12.47], [-7.03, -1.76, 13.36], [-5.27, -3.51, 15.29], [-7.03, -1.76, 16.18], [-7.03, -3.51, 18.33], [-5.27, -1.75, 18.33], [-5.27, -3.51, 20.46], [-7.02, -1.73, 21.41], [-8.79, -17.57, 7.26], [-3.51, -15.82, 8.23], [-3.52, -17.57, 10.34], [-8.79, -15.82, 10.34], [-8.79, -17.57, 12.47], [-3.51, -15.82, 13.36], [-8.79, -17.57, 15.29], [-3.51, -15.82, 16.18], [-3.51, -17.57, 18.33], [-8.79, -15.82, 18.33], [-8.79, -17.57, 20.46], [-3.51, -15.83, 21.46], [-8.79, -14.06, 7.26], [-3.51, -12.3, 8.23], [-3.52, -14.06, 10.34], [-8.79, -12.3, 10.34], [-8.79, -14.06, 12.47], [-3.51, -12.3, 13.36], [-8.79, -14.06, 15.29], [-3.51, -12.3, 16.18], [-3.52, -14.06, 18.33], [-8.79, -12.31, 18.33], [-8.79, -14.06, 20.47], [-3.53, -12.32, 21.42], [-1.76, -10.54, 7.26], [-3.51, -8.79, 8.23], [-3.52, -10.54, 10.34], [-1.76, -8.79, 10.34], [-1.76, -10.54, 12.47], [-3.51, -8.79, 13.36], [-1.76, -10.54, 15.29], [-3.51, -8.79, 16.18], [-3.51, -10.55, 18.33], [-1.76, -8.79, 18.34], [-8.78, -10.55, 20.46], [-3.5, -8.8, 21.42], [-1.76, -7.03, 7.26], [-3.51, -5.27, 8.23], [-3.52, -7.03, 10.34], [-1.76, -5.27, 10.34], [-1.76, -7.03, 12.47], [-3.51, -5.27, 13.36], [-1.76, -7.03, 15.29], [-3.51, -5.27, 16.18], [-3.51, -7.03, 18.34], [-1.76, -5.27, 18.34], [-1.76, -7.03, 20.47], [-3.53, -5.27, 21.47], [-1.76, -3.51, 7.26], [-3.51, -1.76, 8.23], [-3.52, -3.51, 10.34], [-1.76, -1.76, 10.34], [-1.76, -3.51, 12.47], [-3.51, -1.76, 13.36], [-1.76, -3.51, 15.29], [-3.51, -1.76, 16.18], [-3.52, -3.51, 18.33], [-1.76, -1.75, 18.33], [-1.77, -3.51, 20.46], [-3.51, -1.75, 21.46], [-5.27, -21.09, 7.26], [-7.03, -19.33, 8.23], [-7.03, -21.09, 10.34], [-5.27, -19.33, 10.34], [-1.76, 0.0, 12.47], [-7.03, -19.33, 13.36], [-1.76, 0.0, 15.29], [-7.03, -19.33, 16.18], [-7.03, -21.09, 18.33], [-5.27, -19.33, 18.33], [-5.27, -21.08, 20.47], [-7.03, -19.33, 21.43], [-8.79, -21.09, 7.26], [-3.51, -19.33, 8.23], [-3.52, -21.09, 10.34], [-8.79, -19.33, 10.34], [-5.27, 0.0, 12.47], [-3.51, -19.33, 13.36], [-5.27, 0.0, 15.29], [-3.51, -19.33, 16.18], [-3.51, -21.09, 18.33], [-8.79, -19.33, 18.33], [-8.78, -21.08, 20.47], [-3.51, -19.32, 21.46], [-6.63, -9.85, 36.09], [-4.61, -6.83, 35.54], [-8.0, -8.65, 34.12], [-5.25, -9.05, 33.92], [-8.63, -10.87, 32.52], [-6.62, -7.85, 31.94], [-2.77, -9.58, 28.94], [-6.34, -9.62, 28.37], [-8.46, -10.76, 26.93], [-5.7, -7.37, 26.82], [-7.82, -8.52, 25.37], [-4.37, -8.56, 24.83], [-5.12, -12.86, 36.09], [-3.1, -9.85, 35.54], [-6.49, -11.66, 34.12], [-3.74, -12.07, 33.92], [-7.13, -13.88, 32.52], [-5.11, -10.86, 31.94], [-8.31, -12.63, 28.84], [-4.84, -12.66, 28.27], [-6.96, -13.77, 26.8], [-4.18, -10.38, 26.78], [-6.31, -11.5, 25.3], [-2.82, -11.5, 24.76], [-3.62, -15.88, 36.09], [-8.63, -12.86, 35.54], [-4.98, -14.67, 34.12], [-9.26, -15.08, 33.92], [-5.62, -16.89, 32.52], [-3.6, -13.87, 31.94], [-6.8, -15.62, 28.74], [-3.33, -15.66, 28.17], [-5.45, -16.79, 26.73], [-2.68, -13.39, 26.65], [-4.82, -14.52, 25.18], [-8.38, -14.55, 24.63], [-9.14, -18.89, 36.09], [-7.12, -15.87, 35.54], [-3.48, -17.68, 34.12], [-7.76, -18.09, 33.92], [-4.11, -19.91, 32.52], [-9.13, -16.89, 31.94], [-5.28, -18.6, 28.7], [-8.84, -18.65, 28.14], [-3.93, -19.82, 26.72], [-8.2, -16.41, 26.56], [-3.3, -17.59, 25.13], [-6.86, -17.63, 24.59], [-4.12, -0.81, 36.09], [-5.61, -18.89, 35.54], [-9.0, -20.7, 34.12], [-6.25, -21.11, 33.92], [-6.12, -1.83, 32.52], [-7.62, -19.9, 31.94], [-0.26, -0.48, 28.76], [-3.82, -0.54, 28.2], [-5.95, -1.75, 26.82], [-6.69, -19.45, 26.55], [-8.82, -20.65, 25.14], [-5.36, -20.71, 24.6], [-2.61, -3.83, 36.09], [-0.59, -0.81, 35.54], [-3.98, -2.62, 34.12], [-1.23, -3.03, 33.92], [-4.62, -4.84, 32.52], [-2.6, -1.82, 31.94], [-5.77, -3.48, 28.88], [-2.31, -3.54, 28.31], [-4.43, -4.76, 26.93], [-1.68, -1.36, 26.64], [-3.81, -2.59, 25.25], [-7.39, -2.66, 24.72], [-8.14, -6.84, 36.09], [-6.12, -3.82, 35.54], [-2.47, -5.63, 34.12], [-6.75, -6.04, 33.92], [-3.11, -7.85, 32.52], [-1.09, -4.84, 31.94], [-4.27, -6.52, 28.96], [-7.85, -6.58, 28.38], [-2.94, -7.76, 26.98], [-7.2, -4.38, 26.76], [-2.29, -5.57, 25.33], [-5.84, -5.61, 24.81]], "largest_force_eV_per_A": 0.072}, "notes_on_the_results": {"warnings": ["HfSiS has few states at its Fermi level, which its faces, strain or doping can therefore move, and it's calculated without spin–orbit coupling.", "MoTe₂ has few states at its Fermi level, which its faces, strain or doping can therefore move, and it's calculated without spin–orbit coupling."]}, "run_times": ["structure search with the learned potential PET-MAD and D3 (228 atoms): 369 s on 16 vCPUs (AMD EPYC).", "r²SCAN+rVV10 relaxation of a slab in our DFT code, 5 runs (84 to 228 atoms): 90 to 1,124 s each on 16 vCPUs (AMD EPYC).", "r²SCAN+rVV10 single point of a slab in our DFT code, 2 runs (228 atoms): 632 to 715 s each on 60 vCPUs (Intel Xeon).", "r²SCAN+rVV10 single point of a slab in our DFT code, 3 runs (84 to 144 atoms): 70 to 220 s each on 16 vCPUs (AMD EPYC, Intel Xeon)."]}